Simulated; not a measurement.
{"formula": "Sr2NiCu3Sn4", "space_group": "P-4m2", "property": "Mössbauer parameters", "of": {"nucleus": "119Sn"}, "method": {"name": "r²SCAN", "program": "dft", "known_error": "In our tests its isomer shifts missed 27 measured ones by 0.12 mm/s on average, and its splittings were typically a quarter off, and too large for tin(II)."}, "notes": ["The parameters are for atoms at rest. Velocities are for the γ ray of 23.87 keV. The splitting has the sign of eQVzz, for the excited level's tabulated quadrupole moment Q of −132 mb (Stone, IAEA, INDC(NDS)-0833, 2021). A site's number counts its element's sites in the structure's order.", "The isomer shift is against CaSnO₃ or SnO₂, from the density at the nucleus by a straight line that is fitted to the measured shifts of 27 sites. How well it ranks similar crystals hasn't been tested.", "Spin–orbit coupling is left out, which can move the gradients at and beside Sn. In our tests it moved some heavy elements' by next to nothing, and Bi's in Bi₂Se₃ by over half.", "Where the asymmetry is near 1, the signs and Vzz's axis say little."], "structure": {"cell": {"a": 4.527, "c": 10.655}, "sites": [["Sr", "2g", 0, 0.5, 0.24], ["Ni", "1a", 0, 0, 0], ["Cu", "1b", 0.5, 0.5, 0], ["Cu", "2g", 0, 0.5, 0.6368], ["Sn", "1c", 0.5, 0.5, 0.5], ["Sn", "1d", 0, 0, 0.5], ["Sn", "2g", 0, 0.5, 0.8834]], "relaxed_in": "r²SCAN", "starting_structure": "a calculated one from the Alexandria database"}, "values": {"sites": {"Sn1": {"isomer_shift_mm_per_s": 2.04, "quadrupole_splitting_mm_per_s": 1.34, "Vzz_1e21_V_per_m2": -16.2, "asymmetry": 0, "Vzz_axis": "along c"}, "Sn2": {"isomer_shift_mm_per_s": 2.04, "quadrupole_splitting_mm_per_s": 1.34, "Vzz_1e21_V_per_m2": -16.1, "asymmetry": 0, "Vzz_axis": "along c"}, "Sn3": {"isomer_shift_mm_per_s": 1.78, "quadrupole_splitting_mm_per_s": 0.29, "Vzz_1e21_V_per_m2": -3.14, "asymmetry": 0.86, "Vzz_axis": "at right angles to c"}}, "mean_isomer_shift_mm_per_s": 1.91}, "ground_state": {"method": "r²SCAN", "program": "dft", "energy_above_hull_meV_per_atom": 37, "magnetic_order": "none"}, "notes_on_the_results": {"notes": ["By Löwdin's projections, Sn1's valence shell holds 1.46 s and 2.92 p electrons, of which the p orbital along the axis of Vzz holds 1.15 electrons, and the two across it 0.88 each on average; Sn2's valence shell holds 1.46 s and 2.93 p electrons, of which the p orbital along the axis of Vzz holds 1.15 electrons, and the two across it 0.89 each on average; Sn3's valence shell holds 1.41 s and 3.19 p electrons, of which the p orbital along the axis of Vzz holds 1.06 electrons, and the two across it 1.07 each on average. These counts move charge from anions to cations, so they compare only between sites with like neighbours, and to about 0.03 electron. In our tests such counts followed large changes of a gradient, but not always those of about 10%. In a few test crystals an s electron was worth about +3.6 mm/s of shift, and a p electron −0.4."]}, "run_times": {"this_property": ["r²SCAN single point with electric field gradients (10 atoms, 1,800 k-points): 37 s on 16 vCPUs (AMD EPYC).", "r²SCAN single point with electric field gradients (10 atoms, 800 k-points): 71 s on 4 vCPUs (AMD EPYC).", "r²SCAN single point (10 atoms, 384 k-points): 51 s on 4 vCPUs (AMD EPYC).", "Together these used 18 vCPU-minutes."]}}